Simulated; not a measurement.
{"formula": "Ca2MgSbAs", "space_group": "Cmc2_1", "property": "second-order optical susceptibility", "method": {"name": "r²SCAN perturbation theory to third order, for the electrons at low frequency with the ions held, on the structure from r²SCAN+rVV10", "program": "The DFT code, with our own scripts for the figures over directions", "known_error": "In our tests on CdTe, ZnGeP₂, GaAs and ZnO, whose gaps in r²SCAN are under 1.5 eV, the largest entries were 1.2, 1.2, 1.35 and 3.2 times those measured with infrared light (ZnO's by Zu et al., arXiv:2304.14532), and a smaller entry was far rougher."}, "notes": ["The response has local fields but no excitons, and keeps r²SCAN's own gap, which is about 1.4 eV on its k-mesh, though a mesh can miss the band edges.", "d is half of χ⁽²⁾, in Voigt's notation with x, y and z along a, b and c. Symmetry, and Kleinman's at low frequency, gives the entries that aren't listed, and all change sign in the inverted crystal.", "A powder's d is Kurtz and Perry's root mean square over orientations, which ignores phase matching. The largest d is a size, without its sign.", "The values leave out spin–orbit coupling.", "The remaining notes are on the crystal's structure and ground state.", "The gap in r²SCAN+rVV10 is typically 20 to 30% too narrow, by our tests.", "With spin–orbit coupling a gap in r²SCAN+rVV10 is usually too narrow, so it needn't be nearer the real one than the gap without."], "values": {"powder_d_pm_per_V": 7.59, "largest_d_with_pump_and_harmonic_polarised_alike_pm_per_V": 12.1, "light_polarised_for_that_d": "at θ = 55° from z and φ = 90° from x", "d_pm_per_V": {"d32": -10.6, "d31": 6.89, "d33": 0.58}, "refractive_indices_for_light_polarised": {"along a": 2.907, "along b": 2.906, "along c": 2.888}, "miller_ratio_pm_per_V": 0.019}, "structure": {"cell": {"a": 4.403, "b": 16.458, "c": 7.62}, "sites": [["Ca", "4a", 0, 0.0389, 0], ["Ca", "4a", 0, 0.2107, 0.368], ["Mg", "4a", 0, 0.4003, 0.1655], ["Sb", "4a", 0, 0.4319, 0.7937], ["As", "4a", 0, 0.1758, 0.7544]], "relaxed_in": "r²SCAN+rVV10", "starting_structure": "a calculated one from the Open Quantum Materials Database"}, "ground_state": {"method": "r²SCAN+rVV10", "program": "dft", "energy_above_hull_meV_per_atom": 11, "magnetic_order": "none"}, "notes_on_the_results": {"notes": ["Miller's ratio is the powder's d over the cube of the mean linear susceptibility. The run bounds its own numerical error at 0.08 pm/V in an entry of d."]}, "run_times": {"this_property": ["r²SCAN DFPT Raman tensors and χ⁽²⁾ with their ground state (10 atoms, 75 k-points, 600-point k-mesh for the density and further k-points of its own for the field's response): 7.1 min on 16 vCPUs (Intel Xeon)."]}}